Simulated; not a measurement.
{"material": "ZrMo₂ on 3C-SiC(110)", "family": "contacts to silicon carbide", "design": {"semiconductor": "3C-SiC", "face": "(110)", "contact": "ZrMo2"}, "name": "ZrMo₂ on 3C-SiC(110)", "semiconductor": "3C-SiC", "semiconductor_face": "(110)", "contact": "ZrMo2", "contact_structure": "relaxed from COD 1522745", "contact_space_group": "Fd-3m", "spin": "none, so any magnetic order is left out", "terminating_element": null, "segregated_element": null, "method": "Periodic cells of alternating semiconductor and contact, each with two interfaces and its own orientation of the contact, which takes the strain. The learned potential PET-MAD chose each cell's endings and arrangement. Our DFT code then relaxed all but the semiconductor's middle in r²SCAN (PAW, 480 eV). A barrier joins r²SCAN's Fermi level to the bulk's HSE06 band edges through the electrostatic potential in that middle, with spin–orbit coupling in the valence edge. It and the interface energy are means of the cell's two interfaces. The interface energy is against the bulk semiconductor and the strained contact, whose strain energy is the learned potential's, at the chemical potentials given, which are in the middle of any range that is left free, and against the pure element for any added atoms. That with no reservoir has each cell at the potentials that favour it least, of those that the two crystals allow. A relaxation has settled once its forces are under 0.12 eV/Å and the next step promises under 0.03 eV, or once they are under 0.35 eV/Å and two steps have gained under 0.03 eV.", "check_against_measurements": {"summary": "This method failed its comparison with measurements on such contacts. Against 8 published barriers of cleanly laid or reacted contacts on bare 6H-SiC, it was 0.39 eV off (root mean square), and 0.18 eV too high on average. Seven more, on oxygen-covered 3C-SiC, were 0.71 eV too low. Over all 15, the difference between two contacts was 0.51 eV off, which is worse than the 0.41 eV of predicting none, and had the right sign in only 12 of 23 pairs that differ by 0.2 eV or more. Most compounds, and interface energies, are unchecked. The calculated gaps are 0.11 to 0.14 eV under the measured ones in Hara's thesis (Kyoto University). So these values are this method's, and aren't known to be a real contact's.", "properties": {}}, "notes": ["with one cell, the barrier is that of the arrangement found, and another search could give a different one", "every interface is clean and at 0 K; the search lets the outer 3 to 4 Å of each crystal mix, which for a reactive metal can take up most or all of the contact, as that may be only 11 Å thick", "the search is short and can miss the lowest arrangement, and the barriers have no image lowering or band bending", "the k-mesh is shifted to leave out the zone's centre, so states at a band's very edge aren't sampled; a negative barrier means that the Fermi level lies in the band, and its size is rough", "VASP supplied the band edges' small steps from the k-mesh to the true extrema, and the spin–orbit shift"], "electron_barrier_eV": 0.4, "hole_barrier_eV": 1.82, "hse06_band_gap_eV": 2.22, "interface_energy_J_per_m2": 1.79, "interface_energy_with_no_reservoir_J_per_m2": 1.93, "values_are": "means over the cells", "cells_without_a_result": 0, "barrier_standard_error_eV": 0.3, "barrier_standard_error_is": "from the difference between a cell's two interfaces", "chemical_potentials_against_the_elements_eV": {"Si": -0.36, "C": -0.36, "Zr": -0.2, "Mo": -0.1}, "cells": [{"contact_face": "(110)", "contact_strains_percent": [-0.7, -0.7], "area_angstrom2": 40.2, "formula": "C37Mo20Si39Zr10", "electron_barrier_eV": 0.4, "hole_barrier_eV": 1.82, "interface_energy_J_per_m2": 1.79, "rough_electron_barriers_at_the_semiconductors_upper_and_lower_faces_from_the_field_in_its_middle_eV": [0.7, 0.11], "k_mesh": [6, 4, 1], "largest_force_eV_per_angstrom": 0.068, "relaxation_settled": true, "thickest_mixed_layer_angstrom": 0.0, "contact_atoms": 30, "contact_atoms_over_3.6_angstrom_from_the_semiconductors": 18, "structure_from_the_learned_potential": {"lattice_angstrom": [[3.079, 4.354, 0.0], [-6.157, 4.354, 0.0], [1.565, -2.144, 33.296]], "species": ["Mo", "Mo", "Mo", "Zr", "Mo", "Zr", "Mo", "Mo", "C", "Si", "Si", "Si", "Si", "C", "C", "Si", "Si", "C", "C", "C", "Si", "Si", "Si", "C", "Si", "C", "Si", "C", "Si", "C", "Si", "C", "Si", "C", "Si", "C", "Si", "C", "Si", "C", "Si", "C", "Si", "C", "Si", "C", "Si", "C", "Si", "C", "Si", "C", "Si", "C", "Si", "C", "Si", "C", "Si", "C", "Si", "C", "Si", "C", "Si", "C", "Si", "C", "Si", "C", "Si", "C", "C", "C", "Si", "Si", "C", "Si", "Si", "C", "C", "Si", "Si", "C", "Mo", "Zr", "Zr", "Mo", "Mo", "Mo", "Mo", "Mo", "Zr", "Zr", "Mo", "Mo", "Zr", "Zr", "Mo", "Mo", "Mo", "Mo", "Zr", "Zr", "Mo", "Mo"], "cartesian_positions_angstrom": [[-0.767, 6.264, -13.552], [0.774, 1.903, -13.556], [-4.583, 4.101, -12.263], [1.582, 4.611, -12.262], [-3.075, 6.272, -12.239], [-1.534, 3.524, -12.141], [0.683, 1.82, -10.689], [-0.833, 6.34, -10.686], [-1.658, 1.428, -10.279], [-2.952, 7.94, -10.209], [-3.242, 4.706, -10.062], [0.19, 4.263, -10.012], [-1.558, 2.228, -8.574], [-3.1, 3.346, -8.555], [0.048, 3.211, -8.472], [-4.549, 6.48, -8.38], [-1.56, 6.545, -8.38], [-3.082, 7.599, -8.359], [-1.555, 1.124, -6.997], [-1.525, 5.404, -6.915], [-3.087, 4.34, -6.932], [0.025, 4.341, -6.937], [-0.017, 0.031, -6.918], [-4.614, 5.414, -6.881], [-1.542, 6.527, -5.378], [-3.079, 3.257, -5.4], [-4.613, 6.532, -5.366], [-3.084, 7.625, -5.391], [-1.541, 2.179, -5.403], [0.006, 3.264, -5.397], [-3.079, 4.354, -3.848], [-1.539, 5.442, -3.848], [-6.157, 4.354, -3.848], [-4.618, 5.442, -3.848], [0.0, 4.354, -3.848], [-1.539, 1.088, -3.848], [-1.539, 6.531, -2.309], [-3.079, 3.265, -2.309], [-4.618, 6.531, -2.309], [-3.079, 7.619, -2.309], [-1.539, 2.177, -2.309], [0.0, 3.265, -2.309], [-3.079, 4.354, -0.77], [-1.539, 5.442, -0.77], [-6.157, 4.354, -0.77], [-4.618, 5.442, -0.77], [0.0, 4.354, -0.77], [-1.539, 1.088, -0.77], [-1.539, 6.531, 0.77], [-3.079, 3.265, 0.77], [-4.618, 6.531, 0.77], [-3.079, 7.619, 0.77], [-1.539, 2.177, 0.77], [0.0, 3.265, 0.77], [-3.079, 4.354, 2.309], [-1.539, 5.442, 2.309], [-6.157, 4.354, 2.309], [-4.618, 5.442, 2.309], [0.0, 4.354, 2.309], [-1.539, 1.088, 2.309], [-1.539, 6.531, 3.848], [-3.079, 3.265, 3.848], [-4.618, 6.531, 3.848], [-3.079, 7.619, 3.848], [-1.539, 2.177, 3.848], [0.0, 3.265, 3.848], [-3.086, 4.352, 5.394], [-1.54, 5.436, 5.406], [-6.156, 4.362, 5.366], [-4.618, 5.442, 5.386], [0.004, 4.356, 5.385], [-1.54, 1.096, 5.393], [-3.068, 7.586, 6.881], [0.004, 3.249, 6.913], [1.538, 2.164, 6.936], [-1.551, 2.188, 6.95], [-3.096, 3.265, 6.945], [-1.528, 6.494, 6.972], [-0.003, 0.037, 8.33], [-1.555, 1.104, 8.458], [-4.618, 5.496, 8.49], [0.068, 4.286, 8.477], [-3.154, 4.308, 8.544], [-1.522, 5.447, 8.557], [0.08, 6.356, 10.184], [-3.038, 6.712, 10.297], [-0.004, 1.552, 10.401], [-1.478, 4.157, 10.437], [-3.825, 4.082, 11.63], [0.822, 4.165, 11.645], [-3.043, 8.475, 12.926], [-4.577, 6.296, 12.98], [-1.487, 5.763, 13.002], [-1.519, 2.496, 13.02], [0.814, 4.126, 14.342], [-3.821, 4.125, 14.336], [-3.048, 6.847, 15.685], [0.031, 1.403, 15.696], [0.029, 6.302, 15.694], [-1.507, 4.125, 15.69], [-3.822, 4.13, 17.036], [0.8, 4.122, 17.046], [-1.501, 2.484, 18.39], [-1.512, 5.759, 18.366], [-4.602, 6.298, 18.421], [-3.053, 8.481, 18.418]]}, "structure_relaxed_in_r2scan": {"lattice_angstrom": [[3.079, 4.354, 0.0], [-6.157, 4.354, 0.0], [1.569, -2.017, 33.317]], "species": ["Mo", "Mo", "Mo", "Zr", "Mo", "Zr", "Mo", "Mo", "C", "Si", "Si", "Si", "Si", "C", "C", "Si", "Si", "C", "C", "C", "Si", "Si", "Si", "C", "Si", "C", "Si", "C", "Si", "C", "Si", "C", "Si", "C", "Si", "C", "Si", "C", "Si", "C", "Si", "C", "Si", "C", "Si", "C", "Si", "C", "Si", "C", "Si", "C", "Si", "C", "Si", "C", "Si", "C", "Si", "C", "Si", "C", "Si", "C", "Si", "C", "Si", "C", "Si", "C", "Si", "C", "C", "C", "Si", "Si", "C", "Si", "Si", "C", "C", "Si", "Si", "C", "Mo", "Zr", "Zr", "Mo", "Mo", "Mo", "Mo", "Mo", "Zr", "Zr", "Mo", "Mo", "Zr", "Zr", "Mo", "Mo", "Mo", "Mo", "Zr", "Zr", "Mo", "Mo"], "cartesian_positions_angstrom": [[-0.751, 6.118, -13.561], [0.768, 1.778, -13.573], [-4.571, 3.95, -12.274], [1.594, 4.498, -12.262], [-3.05, 6.142, -12.266], [-1.512, 3.428, -12.152], [0.721, 1.703, -10.742], [-0.75, 6.239, -10.678], [-1.587, 1.4, -10.288], [-2.934, 7.848, -10.219], [-3.2, 4.593, -10.088], [0.231, 4.169, -9.991], [-1.533, 2.21, -8.576], [-3.078, 3.325, -8.554], [0.042, 3.22, -8.414], [-4.566, 6.471, -8.411], [-1.549, 6.512, -8.395], [-3.073, 7.561, -8.369], [-1.551, 1.112, -6.992], [-1.529, 5.407, -6.9], [-3.083, 4.335, -6.932], [0.018, 4.347, -6.912], [-0.013, 0.014, -6.933], [-4.615, 5.403, -6.892], [-1.547, 6.529, -5.38], [-3.079, 3.252, -5.395], [-4.613, 6.526, -5.378], [-3.087, 7.624, -5.39], [-1.536, 2.176, -5.408], [0.01, 3.26, -5.382], [-3.079, 4.354, -3.848], [-1.539, 5.442, -3.848], [-6.157, 4.354, -3.848], [-4.618, 5.442, -3.848], [0.0, 4.354, -3.848], [-1.539, 1.088, -3.848], [-1.539, 6.531, -2.309], [-3.079, 3.265, -2.309], [-4.618, 6.531, -2.309], [-3.079, 7.619, -2.309], [-1.539, 2.177, -2.309], [0.0, 3.265, -2.309], [-3.079, 4.354, -0.77], [-1.539, 5.442, -0.77], [-6.157, 4.354, -0.77], [-4.618, 5.442, -0.77], [0.0, 4.354, -0.77], [-1.539, 1.088, -0.77], [-1.539, 6.531, 0.77], [-3.079, 3.265, 0.77], [-4.618, 6.531, 0.77], [-3.079, 7.619, 0.77], [-1.539, 2.177, 0.77], [0.0, 3.265, 0.77], [-3.079, 4.354, 2.309], [-1.539, 5.442, 2.309], [-6.157, 4.354, 2.309], [-4.618, 5.442, 2.309], [0.0, 4.354, 2.309], [-1.539, 1.088, 2.309], [-1.539, 6.531, 3.848], [-3.079, 3.265, 3.848], [-4.618, 6.531, 3.848], [-3.079, 7.619, 3.848], [-1.539, 2.177, 3.848], [0.0, 3.265, 3.848], [-3.084, 4.356, 5.396], [-1.536, 5.437, 5.407], [-6.156, 4.361, 5.367], [-4.62, 5.441, 5.381], [0.006, 4.359, 5.388], [-1.538, 1.097, 5.391], [-3.068, 7.586, 6.868], [0.004, 3.253, 6.916], [1.542, 2.163, 6.937], [-1.547, 2.187, 6.954], [-3.086, 3.272, 6.941], [-1.525, 6.507, 6.975], [-0.004, -0.014, 8.356], [-1.546, 1.11, 8.465], [-4.608, 5.497, 8.499], [0.074, 4.298, 8.469], [-3.15, 4.301, 8.545], [-1.514, 5.506, 8.606], [0.106, 6.335, 10.202], [-2.994, 6.706, 10.271], [0.028, 1.554, 10.354], [-1.481, 4.172, 10.43], [-3.814, 4.102, 11.629], [0.839, 4.15, 11.623], [-3.034, 8.472, 12.921], [-4.572, 6.288, 12.953], [-1.473, 5.719, 12.961], [-1.517, 2.481, 13.002], [0.822, 4.097, 14.35], [-3.819, 4.116, 14.341], [-3.034, 6.825, 15.68], [0.035, 1.378, 15.684], [0.038, 6.278, 15.676], [-1.506, 4.104, 15.696], [-3.808, 4.111, 17.029], [0.821, 4.094, 17.022], [-1.494, 2.467, 18.396], [-1.486, 5.736, 18.382], [-4.582, 6.293, 18.432], [-3.032, 8.459, 18.43]]}}], "notes_on_the_results": {"notes": ["the search could add or remove atoms at the chemical potentials given, as if from a reservoir, and the interface energy includes what that gained; had the two crystals been their only source, with pure elements left over, the same cells would give 1.93 J/m², or less if those elements reacted in turn"]}, "run_times": ["structure search with the learned potential PET-MAD (106 atoms): 753 s on 16 vCPUs (AMD EPYC).", "r²SCAN relaxation in our DFT code (106 atoms): 364 s on 16 vCPUs (AMD EPYC).", "r²SCAN single point in our DFT code (106 atoms): 195 s on 16 vCPUs (AMD EPYC)."]}